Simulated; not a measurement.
{"formula": "MgCd2ZnO4", "space_group": "Imma", "property": "point defect", "of": {"defect": "In on Cd's site", "site": ["Cd", "4a", 0, 0, 0]}, "method": {"name": "HSE06 supercell at one k-point, with the atoms held where r²SCAN left them after a search in PBEsol, and corrected for its size", "program": "VASP 6.6.1, with our DFT code for the band gap and the permittivities, and pydefect 0.10.1 for the correction", "known_error": "Twenty donors' levels were 0.13 eV from measured ones on average, but the eight deeper than 0.1 eV were 0.3 off and the worst 1.2."}, "notes": ["Charges from +1 to −1 were calculated, in a supercell of 96 atoms whose images lie 11.0 Å apart. There, at one mean-value k-point, away from Γ, VASP relaxed eleven defect structures with PBEsol, and then, with r²SCAN, the best at each charge that the defect held. A relaxation stops, often at its first step in the second functional, once it is predicted to gain under 4 meV more in the first or 8 meV in the second, and that gain is counted. One that runs out of steps may have up to 50 meV left. The size correction (after Kumagai and Oba) uses a static permittivity of 17.7 to 18.5 by axis. Of two sites it is on the one that is lowest at a charge of +1, by 0.06 eV in PBEsol. Its other charges were started only there, and on another site its levels may differ.", "Only the nearest neighbours are listed, so longer bonds may be left out.", "A shallow level's depth isn't the hybrid's own, since the model takes its mass and permittivity from the study in r²SCAN.", "The remaining notes are on the crystal's structure and ground state.", "The gap of an oxide of Zn, Cd, In or tetravalent Sn in r²SCAN is often half the real one."], "caution": "Some of these results are doubtful; see the notes after them.", "structure": {"cell": {"a": 6.327, "b": 6.345, "c": 8.975}, "sites": [["Mg", "4c", 0.25, 0.25, 0.25], ["Cd", "4a", 0, 0, 0], ["Cd", "4d", 0.25, 0.25, 0.75], ["Zn", "4b", 0, 0, 0.5], ["O", "8h", 0, 0.0206, 0.2577], ["O", "8i", 0.2314, 0.25, 0.4894]], "relaxed_in": "r²SCAN", "starting_structure": "a calculated one from the Alexandria database"}, "values": {"host_band_gap_eV": 1.92, "stable_charges": [1, 0], "further_charges_may_be_stable": true, "transition_levels": [{"charges": "+1/0", "above_valence_band_eV": 1.92, "below_conduction_band_eV": 0.0, "kind": "shallow donor"}]}, "ground_state": {"method": "r²SCAN", "program": "our DFT code", "energy_above_hull_meV_per_atom": 77, "magnetic_order": "none"}, "notes_on_the_results": {"notes": ["VASP then ran HSE06 on two of the defect's structures and on the perfect cell, with the atoms held. Those are the states that were stable in r²SCAN or might become so, and the hybrid hasn't tested any other charge. The valence-band top is the perfect cell's highest level, moved by r²SCAN's step from its k-point to the true top, and the gap of 1.9 eV is HSE06's by our DFT code.", "As the Fermi level rises through the gap, the defect's charge goes from +1 to 0. (+1/0) is shallow: no deeper state of its electron was found, and a hydrogen-like model with a calculated band mass of 0.21 free-electron masses binds it by under 0.01 eV. No negative state was found to be stable in the gap.", "Counting from the valence-band top, the study from r²SCAN's energies, in the same gap, has (+1/0) shallow, under 0.01 eV from the conduction-band bottom by a hydrogen-like model.", "At a charge of +1, it has 6 O at 2.19 Å, where Cd had 6 O at 2.32 Å.", "In HSE06 some of the charge is in a band at a charge of 0, so that state is left out.", "At a charge of −1 the extra electrons spread widely from each of the search's usual starting structures that settled in PBEsol, whose conduction band lies too low. So four distorted starting structures were relaxed again at a k-point where that band lies 0.98 eV higher. None gave a settled structure with those electrons localised in the gap. A DX centre isn't ruled out.", "These further numbers aren't settled. A state at a charge of 0 isn't counted, since some of the charge is in a band. If it is counted, then by HSE06's own states, at +1 and 0, (+1/0) lies 0.84 eV inside the conduction band. The energy of so spread an electron depends on the cell. At its one k-point, the perfect crystal's lowest empty level lies 1.08 eV above the conduction-band bottom, and the electron gains up to 0.12 eV by exchange with itself."]}, "run_times": {"this_property": ["Our DFT code, r²SCAN single point (16 atoms, 4×4×4 k-mesh): 14 s on 4 vCPUs (Intel Xeon Platinum 8488C).", "Our DFT code, HSE06 single point with band energies, 2 runs (16 atoms, 75 k-points): 45 s (bands at 3 k-points) and 59 s (bands at 1 k-point) on 16 vCPUs (AMD EPYC).", "Our DFT code, r²SCAN single point with band energies (16 atoms, 5×5×5 k-mesh, bands at 4 k-points): 6 s on 16 vCPUs (AMD EPYC).", "Our DFT code, r²SCAN DFPT Γ-point phonons, permittivity and Born charges with their ground state (16 atoms, 5×5×5 k-mesh, 7×7×7 k-mesh for the density and further k-points of its own for the field's response): 96 s on 16 vCPUs (AMD EPYC).", "pydefect, finite-size charge corrections, 11 runs: 2 to 3 s each on 4 vCPUs, summing to 24 s.", "Its runs, timed or not, include those on the perfect crystal, and the semilocal search for the defect's structures."]}}